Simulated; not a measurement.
{"formula": "BaScS2F", "space_group": "P4/mmm", "property": "band gap", "method": {"name": "HSE06, without phonons or spin–orbit coupling, but for the values that name the coupling", "program": "dft", "known_error": "In our tests on 150 semiconductors to which it gave 1 to 4 eV, HSE06 missed the measured gap by 0.3 eV on average, and was up to about 1 eV too narrow in ionic ones."}, "structure": {"cell": {"a": 5.106, "c": 4.153}, "sites": [["Ba", "1a", 0, 0, 0], ["Sc", "1d", 0.5, 0.5, 0.5], ["S", "2e", 0, 0.5, 0.5], ["F", "1c", 0.5, 0.5, 0]], "relaxed_in": "r²SCAN", "starting_structure": "a calculated one from the Alexandria database"}, "values": {"band_gap_eV": 2.26, "gap_type": "indirect", "valence_top_at": "A", "conduction_bottom_at": "Γ", "least_direct_gap_eV": 2.64, "least_direct_gap_at": "Γ", "band_gap_with_spin_orbit_eV": 2.26}, "ground_state": {"method": "r²SCAN", "program": "dft", "energy_above_hull_meV_per_atom": 0, "band_gap_eV": 1.63, "magnetic_order": "none"}, "notes_on_the_results": {"notes": ["Spin–orbit coupling doesn't change the gap in r²SCAN on this structure, and so is taken not to change HSE06's."]}, "run_times": {"this_property": ["HSE06 single point with band energies (5 atoms, 108 k-points, bands at 2 k-points): 10 s on 16 vCPUs (AMD EPYC).", "r²SCAN+SOC single point with band energies (5 atoms, 96 k-points, with a search for the band edges over many further k-points): 5 s on 16 vCPUs (AMD EPYC).", "Together these used 4.0 vCPU-minutes.", "Of these, the runs added for a study of the band edges with spin–orbit coupling (methods run: r²SCAN+SOC) used 80 vCPU-seconds.", "A calculation may also rest on runs that weren't added for it."]}}